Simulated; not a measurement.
{"formula": "Sn2Ta2O7", "space_group": "Fd-3m", "property": "the gap in a hybrid made for molecules, with unscreened exchange at long range", "method": {"name": "a long-range corrected hybrid, starting from the crystal as relaxed in r²SCAN", "program": "dft", "settings": {"hybrid": "LC-wPBE"}, "run_in": "LC-ωPBE", "as_run": ["The DFT code calculated the crystal as relaxed in r²SCAN, with no atom moved, in LC-ωPBE, which has no exact exchange at short range and 100% at long range, on PBE."], "in_general": "CAM-B3LYP (Yanai et al., 2004) and LC-ωPBE (Vydrov and Scuseria, 2006) lack a crystal's screening. Spin–orbit coupling and zero-point motion are left out. Allowing for those, in our tests CAM-B3LYP's gaps were 1 to 3 eV too wide in semiconductors and main-group oxides, and LC-ωPBE's 4 to 5, reaching 5 and 7 with partly filled d shells. CAM-B3LYP was within about 1 eV in alkali halides and alkaline-earth fluorides. The DFT code gives the levels and the moments. Our own scripts find the band edges, taking levels between the k-mesh's points from a like hybrid of shorter range."}, "notes": ["The DFT code calculated the crystal as relaxed in r²SCAN, with no atom moved, in LC-ωPBE, which has no exact exchange at short range and 100% at long range, on PBE."], "structure": {"origin_choice": 2, "cell": {"a": 10.629}, "sites": [["Sn", "16c", 0, 0, 0], ["Ta", "16d", 0.5, 0.5, 0.5], ["O", "8a", 0.125, 0.125, 0.125], ["O", "48f", 0.4377, 0.125, 0.125]], "relaxed_in": "r²SCAN", "starting_structure": "a calculated one from the Materials Project"}, "values": {"band_gap_by_LC-ωPBE_in_eV": 7.16}, "notes_on_the_results": {"notes": ["Band gap (LC-ωPBE): 7.16 eV, indirect, from L to Γ. The least direct gap is 7.30 eV, at L. r²SCAN's own gap is 1.65 eV, and its least direct gap is 1.80 eV."]}, "run_times": {"this_calculation": ["LC-ωPBE single point (22 atoms, 3×3×3 k-mesh): 26 s on 16 vCPUs (AMD EPYC).", "The DFT code, double-range-separated hybrid single point with band energies (22 atoms, 3×3×3 k-mesh, bands at 3 k-points): 48 s on 16 vCPUs (AMD EPYC).", "Together these used 20 vCPU-minutes."]}}